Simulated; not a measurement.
{"formula": "Ti3Ga2N", "space_group": "P4_132", "property": "optical response and colour of a metal", "method": {"name": "r²SCAN", "program": "dft", "known_error": "In our tests on 21 metals, its reflectance near 633 nm missed the measured one by 4 percentage points in the median, but by 19 to 28 in copper, TiN and AuAl₂, and in an earlier test by 38 in VN."}, "notes": ["The spectrum is that of independent particles, without local fields or spin–orbit coupling. The free electrons' damping isn't calculated, but taken as 0.1 eV. The transitions between bands are smeared by 0.1 eV, and their lifetimes, which would smooth peaks and dips, are left out.", "A reflectance is a flat surface's at normal incidence, and the colour is that of its mirror reflection in daylight. They and ε are means over polarisations. The film is free-standing and has that mean ε, and the sunlight is AM1.5G. The sphere is far smaller than the wavelength, and a value for a range is a mean over photon energy. The dip is the lowest clear local minimum from 390 to 750 nm, and its place is only rough.", "The lowest plasmon is taken as the first energy at which ε₁ rises through zero with an ε₂ under 2, or under 5 if that zero is sharp. The strongest peak of energy loss can lie far higher. Over 8 eV ε₁ often grazes zero, so the plasmon can be many eV wide, and another zero could have counted. Its energy hasn't been tested against measurement."], "structure": {"cell": {"a": 6.835}, "sites": [["Ti", "12d", 0.125, 0.2098, 0.4598], ["Ga", "8c", 0.0709, 0.0709, 0.0709], ["N", "4a", 0.375, 0.375, 0.375]], "relaxed_in": "r²SCAN", "starting_structure": "a calculated one from the Alexandria database"}, "values": {"unscreened_plasma_energy_of_free_electrons_eV": 2.33, "lowest_plasmon_eV": 17.19, "interband_onset_eV": null, "reflectance_percent": {"450 nm": 47, "550 nm": 51, "633 nm": 46, "650 nm": 46}, "permittivity_at_633_nm": {"ε1": 10, "ε2": 17}, "dip_in_reflectance": {"wavelength_nm": 740, "reflectance_percent": 44}, "interband_ε2": {"0.5 eV": 48, "0.75 eV": 35, "1 eV": 30, "1.25 eV": 22, "1.5 eV": 17, "2 eV": 18, "3 eV": 14, "5 eV": 13}, "colour_CIELAB": {"L*": 76, "a*": -3, "b*": 2, "C*": 4}, "sunlight_absorbed_by_an_opaque_piece_percent": 49, "daylight_through_a_10_nm_film_percent": 22, "absorption_of_a_small_sphere_in_water_um2_per_um3": {"400 to 700 nm": 12, "700 to 1350 nm": 6.1}, "mean_interband_ε2_from_800_to_2500_nm": 29}, "ground_state": {"method": "r²SCAN", "program": "dft", "energy_above_hull_meV_per_atom": 44, "magnetic_order": "none"}, "notes_on_the_results": {"notes": ["The mean ε₁ first rises through zero at 0.72 eV, but with an ε₂ of 36 that is too damped to count as a plasmon. The lowest zero that is sharp, or has little loss, is the plasmon at 17.19 eV.", "Up to 8 eV, the mean ε₂ of the transitions between bands has a local peak of 21 at 2.2 eV. It is already over 1 at 0.3 eV, the lowest energy that is looked at, so no onset is given. A clear window, in which it stays under 1 just above the plasmon, is looked for only where the plasmon lies under 5 eV.", "Between 0.5 and 5 eV, a small sphere of it in water absorbs with its most prominent peak at 3.44 eV, where its cross-section for each volume is 25 μm² per μm³ and ε is 2.3 + 12i. By 5 eV that cross-section has risen further, to 39. The sphere's plasmon needs ε₁ near −3.5 and a small ε₂."]}, "run_times": {"this_property": ["r²SCAN single point with independent-particle optics (24 atoms, 256 k-points, 160 empty bands, k·p interpolation between the k-points): 44 min on 4 vCPUs (Intel Xeon 6975P-C)."]}}